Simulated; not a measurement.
{"material": "amorphous AlSmO₃ on Si", "family": "amorphous insulators on silicon, germanium and other cubic channels", "design": {"channel": "Si", "host": "Al", "guest": "Sm", "share": 0.5, "nitrogen": 0}, "what": "one periodic stack of amorphous AlSmO₃ and Si(001), with two interfaces", "formula": "Al24Sm24O88Si88", "method": "A stack is periodic, with two abrupt interfaces on Si(001), and has no native oxide, interlayer, hydrogen or fixed charge. The insulator has just enough extra anions to take the electrons of the faces' cut bonds. The insulator was melted and quenched between the faces by the learned potential PET-MAD, with every mass set to 25 u, under restraints that keep the channel whole, its back bonds free of anions, the anions apart and the film unpolarised. Then r²SCAN relaxed it for up to about eight steps at one k-point, with the channel's inner planes held, and lined up the two sides by the potentials at their atoms. The insulator's edges are medians over 6 cells of the glass alone, which PET-MAD quenched and r²SCAN relaxed. They are from PBE0 with 1/ε∞ of exact exchange, in one snapshot of PET-MAD's zero-point and 300 K vibrations. The channel's edges are HSE06's at r²SCAN's lattice, with the valence edge raised as spin–orbit coupling raises r²SCAN's. The code is our DFT code, but for the channel's lattice and spin–orbit shift and the glass's ε∞, which are VASP's.", "check_against_measurements": {"summary": "This method failed its check, against internal photoemission from one group on 12 channels and photoemission from seven groups on silicon. Between channels, a change in the insulator's conduction edge over the channel's valence edge was 0.68 eV off (root mean square), where 0.5 was allowed and predicting no change gives 0.70. A change of insulator was 0.69 eV off for electrons, against 0.64, and 0.87 for holes, against 0.92. Without silica, both were about twice as far off as predicting no change. Against internal photoemission, the conduction edges of insulators other than silica lay 0.5 eV too low on silicon, on average, and 0.5 eV too high on germanium. Barriers for holes were 0.7 eV too high on average, and Al₂O₃'s and HfO₂'s on silicon 0.9 to 2.3 eV too high. Nine of the alloy channels weren't compared, SiGe among them. The channel's gap, which the barrier for electrons subtracts, is unchecked, as are the density, the permittivity and the bonds.", "properties": {}}, "known_limit": "Where our DFT code holds a lanthanide's 4f shell in the core, it uses pslibrary's PAW files with an added f projector. That projector was set by agreement with VASP, so a repeat in VASP isn't wholly independent.", "caveats": ["The potential feels no long-range field, and it sets where the ions near the interface end up, and so the interface's dipole. Melting eight pairs again in r²SCAN moved their mean barriers by up to 0.7 eV, and the standard errors leave that out.", "A stack has a gap if r²SCAN gives it over 0.3 eV at its one k-point. The others are averaged in, and the mean is unsound if they are the majority.", "The learned potential treated Sm as Y. DFT has Sm with its 4f shell in the core, so the edges leave out any 4f levels.", "By our own rule, a cell is partly crystallised if its cations' strongest Bragg peak is over half a perfect crystal's. Glassy ones have 0.15 to 0.4 of it, and some lie between.", "The hybrid's gaps of these glasses can miss those of real films by about 2 eV either way. Silica's is 9.9 eV against a measured 8.9 (Afanas'ev and Stesmans, 2000)."], "against_photoemission": "This very pair wasn't compared. In the check's Al₂O₃ on Si, the insulator's conduction edge over the channel's valence edge is 1.37 eV below the median of 4 series of measurements (whose values span 0.6 eV), and the barrier for holes is 1.87 eV above the median of 6 series of measurements (whose values span 1.0 eV). In the check's Al₂Hf₂O₇ on Si, the insulator's conduction edge over the channel's valence edge is 0.76 eV below one group's measured value, and the barrier for holes is 1.77 eV above one group's measured value. In the check's AlLaO₃ on Si, the insulator's conduction edge over the channel's valence edge is within 0.1 eV of one group's measured value, and the barrier for holes is 0.36 eV above what follows from that group's gap of the insulator. This design may miss by another amount.", "this_stack": {"electron_barrier_ev": 2.123, "hole_barrier_ev": 2.987, "r2scan_gap_at_one_k_point_ev": 1.163}, "mean_of_all_stacks": {"electron_barrier_ev": 2.06, "hole_barrier_ev": 3.05, "percent_with_a_gap": 90.0}, "partly_crystallised": false, "strongest_bragg_peak_of_the_cations": 0.188, "mean_atom_of_the_channel_faces": {"bonds_to_insulator_anions": 2.0, "bonds_to_insulator_cations": 0.0, "bonds_along_the_face": 0.0, "share_with_under_four_bonds": 0.0}, "largest_force_left_ev_angstrom": 0.055, "quench_ps": 13.8, "structure_from_learned_potential": {"lattice_angstrom": [[10.88, 0.0, 0.0], [0.0, 10.88, 0.0], [0.0, 0.0, 31.695]], "sites_fractional": [["Si", 0.0197, 0.0073, 0.4268], ["Si", 0.2145, 0.2218, 0.4255], ["Si", 0.9791, 0.4753, 0.4286], ["Si", 0.2747, 0.7804, 0.4306], ["Si", 0.4912, 0.9796, 0.4331], ["Si", 0.787, 0.2535, 0.4336], ["Si", 0.504, 0.513, 0.4308], ["Si", 0.7192, 0.7219, 0.4354], ["Si", 0.1164, 0.3697, 0.3839], ["Si", 0.3772, 0.1215, 0.3891], ["Si", 0.1317, 0.8732, 0.3842], ["Si", 0.373, 0.6284, 0.3876], ["Si", 0.6249, 0.3641, 0.3932], ["Si", 0.8788, 0.1189, 0.3853], ["Si", 0.6225, 0.8665, 0.3885], ["Si", 0.8684, 0.6233, 0.3901], ["Si", 0.9956, 0.2466, 0.3411], ["Si", 0.2535, 0.0019, 0.3428], ["Si", 0.9969, 0.7468, 0.3451], ["Si", 0.2483, 0.4995, 0.3445], ["Si", 0.5001, 0.249, 0.3459], ["Si", 0.7468, 0.9951, 0.3448], ["Si", 0.499, 0.7481, 0.3431], ["Si", 0.7456, 0.4957, 0.3462], ["Si", 0.125, 0.125, 0.3003], ["Si", 0.375, 0.375, 0.3003], ["Si", 0.125, 0.625, 0.3003], ["Si", 0.375, 0.875, 0.3003], ["Si", 0.625, 0.125, 0.3003], ["Si", 0.875, 0.375, 0.3003], ["Si", 0.625, 0.625, 0.3003], ["Si", 0.875, 0.875, 0.3003], ["Si", 0.0, 0.0, 0.2574], ["Si", 0.25, 0.25, 0.2574], ["Si", 0.0, 0.5, 0.2574], ["Si", 0.25, 0.75, 0.2574], ["Si", 0.5, 0.0, 0.2574], ["Si", 0.75, 0.25, 0.2574], ["Si", 0.5, 0.5, 0.2574], ["Si", 0.75, 0.75, 0.2574], ["Si", 0.125, 0.375, 0.2145], ["Si", 0.375, 0.125, 0.2145], ["Si", 0.125, 0.875, 0.2145], ["Si", 0.375, 0.625, 0.2145], ["Si", 0.625, 0.375, 0.2145], ["Si", 0.875, 0.125, 0.2145], ["Si", 0.625, 0.875, 0.2145], ["Si", 0.875, 0.625, 0.2145], ["Si", 0.0, 0.25, 0.1716], ["Si", 0.25, 0.0, 0.1716], ["Si", 0.0, 0.75, 0.1716], ["Si", 0.25, 0.5, 0.1716], ["Si", 0.5, 0.25, 0.1716], ["Si", 0.75, 0.0, 0.1716], ["Si", 0.5, 0.75, 0.1716], ["Si", 0.75, 0.5, 0.1716], ["Si", 0.125, 0.125, 0.1287], ["Si", 0.375, 0.375, 0.1287], ["Si", 0.125, 0.625, 0.1287], ["Si", 0.375, 0.875, 0.1287], ["Si", 0.625, 0.125, 0.1287], ["Si", 0.875, 0.375, 0.1287], ["Si", 0.625, 0.625, 0.1287], ["Si", 0.875, 0.875, 0.1287], ["Si", 0.0031, 0.9991, 0.0832], ["Si", 0.2506, 0.2496, 0.0841], ["Si", 0.9989, 0.5028, 0.0866], ["Si", 0.2566, 0.7459, 0.086], ["Si", 0.4964, 0.0068, 0.0864], ["Si", 0.7546, 0.2492, 0.0848], ["Si", 0.5041, 0.4998, 0.084], ["Si", 0.7528, 0.7494, 0.085], ["Si", 0.1293, 0.3865, 0.0442], ["Si", 0.3789, 0.1293, 0.039], ["Si", 0.136, 0.8698, 0.0424], ["Si", 0.3881, 0.6321, 0.0405], ["Si", 0.6328, 0.3767, 0.041], ["Si", 0.8868, 0.1338, 0.0392], ["Si", 0.6311, 0.8883, 0.0462], ["Si", 0.8802, 0.6253, 0.0404], ["Si", 0.9912, 0.2894, 0.9983], ["Si", 0.2768, 0.9747, 0.9989], ["Si", 0.0401, 0.7209, 0.9996], ["Si", 0.247, 0.5185, 0.0004], ["Si", 0.5298, 0.2362, 0.9969], ["Si", 0.7345, 0.0288, 0.0012], ["Si", 0.4979, 0.7869, 0.0007], ["Si", 0.7712, 0.4834, 0.9959], ["O", 0.1914, 0.8871, 0.5573], ["O", 0.4595, 0.083, 0.7835], ["Al", 0.5885, 0.1802, 0.7729], ["Sm", 0.175, 0.6828, 0.7841], ["O", 0.7463, 0.8082, 0.7948], ["O", 0.4138, 0.8357, 0.6124], ["O", 0.5624, 0.0229, 0.4751], ["O", 0.9751, 0.3516, 0.5419], ["Sm", 0.3116, 0.086, 0.5267], ["O", 0.1451, 0.6213, 0.983], ["O", 0.1057, 0.5652, 0.7374], ["Sm", 0.7895, 0.7613, 0.9419], ["O", 0.7095, 0.0741, 0.7741], ["O", 0.202, 0.6677, 0.6172], ["O", 0.3914, 0.2678, 0.5314], ["O", 0.9592, 0.3186, 0.836], ["O", 0.4922, 0.6339, 0.8919], ["O", 0.6907, 0.3826, 0.5245], ["O", 0.2765, 0.2418, 0.9074], ["Sm", 0.4526, 0.1234, 0.6746], ["Al", 0.4861, 0.6663, 0.7954], ["O", 0.2811, 0.757, 0.8686], ["Al", 0.0483, 0.4996, 0.5254], ["O", 0.5801, 0.7679, 0.9582], ["Al", 0.0583, 0.2402, 0.796], ["O", 0.8083, 0.3941, 0.6145], ["O", 0.744, 0.672, 0.8794], ["Sm", 0.2156, 0.9584, 0.7164], ["O", 0.973, 0.1014, 0.8041], ["O", 0.676, 0.6272, 0.5774], ["O", 0.6844, 0.4392, 0.8729], ["O", 0.6274, 0.1246, 0.9868], ["Sm", 0.599, 0.5521, 0.523], ["Sm", 0.8644, 0.5101, 0.8405], ["O", 0.5293, 0.7159, 0.7451], ["O", 0.0426, 0.3063, 0.7468], ["O", 0.985, 0.7627, 0.9542], ["O", 0.3489, 0.5932, 0.8092], ["O", 0.2412, 0.7552, 0.7116], ["O", 0.5613, 0.2998, 0.6377], ["O", 0.7748, 0.1745, 0.6619], ["O", 0.7135, 0.5552, 0.9544], ["O", 0.6013, 0.5541, 0.8036], ["O", 0.8846, 0.6497, 0.6415], ["Sm", 0.5568, 0.2635, 0.5679], ["Al", 0.7681, 0.9988, 0.9005], ["O", 0.1483, 0.142, 0.5583], ["O", 0.4219, 0.5654, 0.6542], ["Al", 0.5332, 0.9372, 0.5923], ["O", 0.6423, 0.906, 0.8815], ["O", 0.9855, 0.4435, 0.6819], ["Al", 0.3209, 0.388, 0.5037], ["O", 0.5937, 0.0116, 0.6379], ["Sm", 0.0569, 0.7973, 0.5097], ["Sm", 0.568, 0.9214, 0.7634], ["Sm", 0.4614, 0.8421, 0.902], ["O", 0.8671, 0.876, 0.8829], ["Al", 0.8583, 0.491, 0.6544], ["Sm", 0.5988, 0.5278, 0.6308], ["O", 0.482, 0.4667, 0.5721], ["Sm", 0.1009, 0.3628, 0.886], ["O", 0.549, 0.2874, 0.8107], ["Al", 0.9282, 0.1581, 0.8547], ["O", 0.376, 0.886, 0.447], ["O", 0.9221, 0.9061, 0.549], ["O", 0.0565, 0.1418, 0.8869], ["O", 0.2079, 0.4625, 0.5361], ["Al", 0.565, 0.4231, 0.8367], ["Al", 0.8331, 0.237, 0.6135], ["Sm", 0.7275, 0.6335, 0.7456], ["Al", 0.822, 0.2904, 0.525], ["O", 0.4989, 0.2934, 0.9516], ["O", 0.7925, 0.1869, 0.4809], ["Al", 0.2511, 0.8196, 0.6052], ["O", 0.6585, 0.8905, 0.5609], ["O", 0.8623, 0.5004, 0.7687], ["Sm", 0.8811, 0.9757, 0.7572], ["Al", 0.8061, 0.7847, 0.6753], ["O", 0.3593, 0.9971, 0.866], ["Al", 0.1589, 0.1422, 0.9281], ["O", 0.4374, 0.4782, 0.4768], ["O", 0.7769, 0.9659, 0.9562], ["O", 0.7914, 0.1374, 0.8792], ["O", 0.1994, 0.2621, 0.8199], ["O", 0.9581, 0.939, 0.4667], ["O", 0.039, 0.5247, 0.4714], ["Al", 0.3193, 0.8812, 0.8303], ["Sm", 0.0869, 0.2325, 0.6826], ["O", 0.4562, 0.0691, 0.572], ["Sm", 0.8251, 0.7497, 0.5802], ["O", 0.0287, 0.0491, 0.7143], ["O", 0.2496, 0.2886, 0.4688], ["Al", 0.3794, 0.3584, 0.9234], ["O", 0.2065, 0.0192, 0.9572], ["O", 0.9719, 0.5126, 0.8973], ["O", 0.7541, 0.7762, 0.4815], ["O", 0.8779, 0.3818, 0.9838], ["O", 0.3088, 0.4521, 0.9609], ["O", 0.8434, 0.9009, 0.6348], ["Sm", 0.7535, 0.9712, 0.5065], ["Al", 0.7494, 0.8119, 0.85], ["Sm", 0.2965, 0.4971, 0.6038], ["O", 0.2214, 0.8858, 0.7871], ["O", 0.2071, 0.7345, 0.472], ["O", 0.6639, 0.6996, 0.6746], ["O", 0.5796, 0.2284, 0.7191], ["O", 0.2151, 0.5254, 0.8853], ["O", 0.4708, 0.8163, 0.8186], ["Al", 0.6693, 0.2972, 0.6801], ["O", 0.7385, 0.9256, 0.7065], ["Al", 0.352, 0.5824, 0.8659], ["O", 0.8763, 0.372, 0.4443], ["Sm", 0.0845, 0.6719, 0.6783], ["Sm", 0.041, 0.9939, 0.5957], ["Al", 0.6387, 0.5644, 0.9031], ["Sm", 0.3704, 0.1859, 0.8379], ["Sm", 0.4378, 0.7477, 0.6829], ["O", 0.1248, 0.1085, 0.4432], ["O", 0.7717, 0.1837, 0.5655], ["O", 0.9053, 0.748, 0.7177], ["O", 0.3859, 0.8775, 0.9796], ["Al", 0.9898, 0.4568, 0.7384], ["O", 0.4318, 0.9463, 0.7071], ["O", 0.0216, 0.6607, 0.8284], ["O", 0.0736, 0.2559, 0.9573], ["Sm", 0.0839, 0.6771, 0.8923], ["O", 0.1572, 0.9007, 0.643], ["O", 0.1687, 0.3507, 0.6194], ["O", 0.9868, 0.1902, 0.617], ["Al", 0.0862, 0.2765, 0.5794], ["O", 0.7239, 0.4514, 0.6878], ["O", 0.6137, 0.6113, 0.4493], ["O", 0.2621, 0.1451, 0.6865], ["O", 0.429, 0.4138, 0.8715], ["Al", 0.7396, 0.0104, 0.6594], ["O", 0.9836, 0.6384, 0.545]]}, "structure_after_r2scan": {"lattice_angstrom": [[10.88, 0.0, 0.0], [0.0, 10.88, 0.0], [0.0, 0.0, 31.695]], "sites_fractional": [["Si", 0.0137, 0.0082, 0.424], ["Si", 0.2125, 0.2177, 0.4235], ["Si", 0.972, 0.4816, 0.4267], ["Si", 0.2738, 0.7775, 0.4292], ["Si", 0.4836, 0.9831, 0.4306], ["Si", 0.7825, 0.2587, 0.4307], ["Si", 0.4971, 0.51, 0.4272], ["Si", 0.7132, 0.721, 0.433], ["Si", 0.1156, 0.3733, 0.3851], ["Si", 0.3723, 0.1208, 0.3863], ["Si", 0.1281, 0.8708, 0.384], ["Si", 0.3698, 0.6288, 0.3853], ["Si", 0.6206, 0.3631, 0.3915], ["Si", 0.8757, 0.1225, 0.3836], ["Si", 0.62, 0.87, 0.3881], ["Si", 0.8631, 0.6255, 0.3877], ["Si", 0.9973, 0.2489, 0.341], ["Si", 0.2499, 0.9983, 0.3419], ["Si", 0.9957, 0.7464, 0.344], ["Si", 0.2466, 0.4985, 0.3436], ["Si", 0.498, 0.2475, 0.3443], ["Si", 0.7459, 0.9953, 0.3439], ["Si", 0.4992, 0.7486, 0.3425], ["Si", 0.743, 0.494, 0.3449], ["Si", 0.125, 0.125, 0.3003], ["Si", 0.375, 0.375, 0.3003], ["Si", 0.125, 0.625, 0.3003], ["Si", 0.375, 0.875, 0.3003], ["Si", 0.625, 0.125, 0.3003], ["Si", 0.875, 0.375, 0.3003], ["Si", 0.625, 0.625, 0.3003], ["Si", 0.875, 0.875, 0.3003], ["Si", 0.0, 0.0, 0.2574], ["Si", 0.25, 0.25, 0.2574], ["Si", 0.0, 0.5, 0.2574], ["Si", 0.25, 0.75, 0.2574], ["Si", 0.5, 0.0, 0.2574], ["Si", 0.75, 0.25, 0.2574], ["Si", 0.5, 0.5, 0.2574], ["Si", 0.75, 0.75, 0.2574], ["Si", 0.125, 0.375, 0.2145], ["Si", 0.375, 0.125, 0.2145], ["Si", 0.125, 0.875, 0.2145], ["Si", 0.375, 0.625, 0.2145], ["Si", 0.625, 0.375, 0.2145], ["Si", 0.875, 0.125, 0.2145], ["Si", 0.625, 0.875, 0.2145], ["Si", 0.875, 0.625, 0.2145], ["Si", 0.0, 0.25, 0.1716], ["Si", 0.25, 0.0, 0.1716], ["Si", 0.0, 0.75, 0.1716], ["Si", 0.25, 0.5, 0.1716], ["Si", 0.5, 0.25, 0.1716], ["Si", 0.75, 0.0, 0.1716], ["Si", 0.5, 0.75, 0.1716], ["Si", 0.75, 0.5, 0.1716], ["Si", 0.125, 0.125, 0.1287], ["Si", 0.375, 0.375, 0.1287], ["Si", 0.125, 0.625, 0.1287], ["Si", 0.375, 0.875, 0.1287], ["Si", 0.625, 0.125, 0.1287], ["Si", 0.875, 0.375, 0.1287], ["Si", 0.625, 0.625, 0.1287], ["Si", 0.875, 0.875, 0.1287], ["Si", 0.0022, 0.9992, 0.0845], ["Si", 0.2501, 0.2496, 0.0847], ["Si", 0.9984, 0.5028, 0.0868], ["Si", 0.257, 0.745, 0.0868], ["Si", 0.4956, 0.0068, 0.0871], ["Si", 0.754, 0.2478, 0.0858], ["Si", 0.5033, 0.4991, 0.085], ["Si", 0.7526, 0.749, 0.0853], ["Si", 0.1272, 0.384, 0.0449], ["Si", 0.3772, 0.1289, 0.0399], ["Si", 0.1356, 0.8717, 0.0448], ["Si", 0.3859, 0.6284, 0.0412], ["Si", 0.6305, 0.3736, 0.0429], ["Si", 0.8828, 0.1297, 0.0406], ["Si", 0.6292, 0.8867, 0.0475], ["Si", 0.8778, 0.625, 0.0404], ["Si", 0.9858, 0.2849, 0.0012], ["Si", 0.2751, 0.9738, 0.0006], ["Si", 0.0405, 0.7262, 0.0022], ["Si", 0.2413, 0.5183, 0.0014], ["Si", 0.5283, 0.2345, 0.9987], ["Si", 0.7296, 0.0266, 0.0024], ["Si", 0.4961, 0.7833, 0.0033], ["Si", 0.7679, 0.4769, 0.9981], ["O", 0.181, 0.8871, 0.5552], ["O", 0.4419, 0.0933, 0.7817], ["Al", 0.5745, 0.1876, 0.7732], ["Sm", 0.1661, 0.6782, 0.7855], ["O", 0.7315, 0.8067, 0.7974], ["O", 0.4036, 0.8373, 0.6095], ["O", 0.5479, 0.0325, 0.473], ["O", 0.9624, 0.3531, 0.5385], ["Sm", 0.2952, 0.0888, 0.5216], ["O", 0.1412, 0.6235, 0.9857], ["O", 0.0937, 0.5619, 0.7366], ["Sm", 0.7908, 0.7464, 0.9466], ["O", 0.695, 0.0809, 0.7757], ["O", 0.1908, 0.6708, 0.6144], ["O", 0.3627, 0.279, 0.5371], ["O", 0.943, 0.3207, 0.8412], ["O", 0.4732, 0.6307, 0.8965], ["O", 0.6829, 0.3899, 0.5213], ["O", 0.2681, 0.2409, 0.9106], ["Sm", 0.4373, 0.1313, 0.6732], ["Al", 0.4766, 0.6669, 0.7986], ["O", 0.2692, 0.7613, 0.8698], ["Al", 0.0343, 0.5005, 0.5231], ["O", 0.5757, 0.7598, 0.9607], ["Al", 0.0414, 0.2508, 0.7992], ["O", 0.7943, 0.3968, 0.6133], ["O", 0.7202, 0.6719, 0.8826], ["Sm", 0.2016, 0.9635, 0.7194], ["O", 0.9648, 0.1073, 0.8064], ["O", 0.6564, 0.638, 0.5769], ["O", 0.6635, 0.4377, 0.8778], ["O", 0.6255, 0.1242, 0.9868], ["Sm", 0.5888, 0.5654, 0.5194], ["Sm", 0.843, 0.5149, 0.8425], ["O", 0.5097, 0.7115, 0.7473], ["O", 0.0246, 0.3073, 0.7488], ["O", 0.9904, 0.7813, 0.9581], ["O", 0.3435, 0.5889, 0.8125], ["O", 0.2277, 0.7559, 0.7143], ["O", 0.5515, 0.3031, 0.6375], ["O", 0.7614, 0.1774, 0.6606], ["O", 0.7011, 0.544, 0.9576], ["O", 0.594, 0.5572, 0.8079], ["O", 0.8655, 0.6498, 0.6431], ["Sm", 0.545, 0.2667, 0.5657], ["Al", 0.7647, 0.9919, 0.9032], ["O", 0.1276, 0.1424, 0.5549], ["O", 0.4026, 0.5593, 0.6542], ["Al", 0.5212, 0.9405, 0.5899], ["O", 0.6347, 0.9117, 0.8821], ["O", 0.9699, 0.4433, 0.6821], ["Al", 0.3104, 0.3889, 0.5012], ["O", 0.5819, 0.0131, 0.6357], ["Sm", 0.0481, 0.7892, 0.505], ["Sm", 0.5528, 0.9252, 0.7642], ["Sm", 0.4505, 0.8464, 0.9049], ["O", 0.8598, 0.8651, 0.8847], ["Al", 0.8443, 0.4905, 0.6542], ["Sm", 0.5859, 0.5302, 0.6302], ["O", 0.4733, 0.4726, 0.5692], ["Sm", 0.0824, 0.3731, 0.8939], ["O", 0.5381, 0.295, 0.8111], ["Al", 0.922, 0.1565, 0.8579], ["O", 0.3713, 0.8871, 0.4444], ["O", 0.912, 0.9075, 0.5458], ["O", 0.0514, 0.1347, 0.8887], ["O", 0.1938, 0.4682, 0.5294], ["Al", 0.5501, 0.4262, 0.8397], ["Al", 0.8158, 0.2393, 0.6113], ["Sm", 0.7136, 0.6335, 0.7457], ["Al", 0.8102, 0.294, 0.5222], ["O", 0.4923, 0.2958, 0.9544], ["O", 0.7825, 0.1927, 0.4779], ["Al", 0.2417, 0.8212, 0.6027], ["O", 0.6465, 0.8944, 0.5588], ["O", 0.8505, 0.4976, 0.7694], ["Sm", 0.8679, 0.9741, 0.7595], ["Al", 0.7901, 0.7892, 0.6759], ["O", 0.3464, 0.0018, 0.8671], ["Al", 0.1537, 0.1379, 0.9295], ["O", 0.4281, 0.4731, 0.4725], ["O", 0.7727, 0.9599, 0.9585], ["O", 0.7874, 0.1318, 0.883], ["O", 0.1818, 0.281, 0.8221], ["O", 0.9469, 0.9392, 0.4628], ["O", 0.0194, 0.5428, 0.4699], ["Al", 0.3067, 0.8842, 0.8325], ["Sm", 0.0633, 0.2345, 0.6819], ["O", 0.4447, 0.0704, 0.5686], ["Sm", 0.815, 0.7511, 0.5796], ["O", 0.0077, 0.0493, 0.7126], ["O", 0.2608, 0.2709, 0.4679], ["Al", 0.3717, 0.3552, 0.9259], ["O", 0.2086, 0.0154, 0.9577], ["O", 0.9503, 0.5345, 0.903], ["O", 0.745, 0.7666, 0.4806], ["O", 0.8754, 0.3779, 0.9842], ["O", 0.2943, 0.4538, 0.9598], ["O", 0.83, 0.9038, 0.6354], ["Sm", 0.7441, 0.9758, 0.5037], ["Al", 0.7343, 0.8095, 0.8525], ["Sm", 0.2824, 0.4938, 0.6], ["O", 0.208, 0.889, 0.7899], ["O", 0.2163, 0.7262, 0.4717], ["O", 0.6472, 0.7054, 0.6755], ["O", 0.5691, 0.2339, 0.7196], ["O", 0.1942, 0.5369, 0.8849], ["O", 0.4577, 0.8168, 0.8213], ["Al", 0.6583, 0.2993, 0.6803], ["O", 0.7201, 0.9299, 0.7064], ["Al", 0.3374, 0.5814, 0.8688], ["O", 0.8724, 0.376, 0.4424], ["Sm", 0.0721, 0.6757, 0.6768], ["Sm", 0.0277, 0.9933, 0.5951], ["Al", 0.6199, 0.5635, 0.9079], ["Sm", 0.3543, 0.1956, 0.839], ["Sm", 0.4217, 0.7486, 0.6823], ["O", 0.1203, 0.1068, 0.4415], ["O", 0.7611, 0.1865, 0.5624], ["O", 0.8907, 0.7557, 0.7183], ["O", 0.3846, 0.8757, 0.9829], ["Al", 0.9758, 0.4567, 0.7386], ["O", 0.4174, 0.9508, 0.7068], ["O", 0.9992, 0.6662, 0.8276], ["O", 0.0663, 0.2471, 0.9602], ["Sm", 0.0673, 0.7024, 0.892], ["O", 0.1511, 0.8968, 0.6427], ["O", 0.1474, 0.3503, 0.6161], ["O", 0.9679, 0.1925, 0.6142], ["Al", 0.0666, 0.2748, 0.5769], ["O", 0.7137, 0.4516, 0.6883], ["O", 0.6055, 0.6111, 0.4437], ["O", 0.2439, 0.1512, 0.6867], ["O", 0.4122, 0.4122, 0.8737], ["Al", 0.7251, 0.0133, 0.6592], ["O", 0.9727, 0.6347, 0.5457]]}, "definitions": "The barrier for holes is the channel's valence edge less the insulator's, and that for electrons is the insulator's conduction edge less the channel's. By our own rule, the glass's valence edge passes over one filled level for every 20 anions, which in oxides usually puts it 0.2 to 0.7 eV under the highest, and with nitrogen can put it further. Its conduction edge passes over up to as many empty levels that are spread over fewer than ten atoms.", "run_times": ["r²SCAN and HSE06 on the channel's crystal in our DFT code (8 atoms): 26 s on 16 vCPUs (Intel Xeon).", "melt, quench and vibrations of the glass with PET-MAD, 6 runs (105 atoms): 2,243 to 2,611 s each on 4 vCPUs (AMD EPYC).", "r²SCAN relaxation of the glass in our DFT code, 6 runs (105 atoms): 200 to 678 s each on 16 vCPUs (AMD EPYC, Intel Xeon).", "levels of the glass in our DFT code, once with HSE06 and twice with dielectric-dependent PBE0, 6 runs (105 atoms): 163 to 250 s each on 16 vCPUs (AMD EPYC).", "melt and quench of the insulator on the channel with PET-MAD, 10 runs (224 atoms): 530 to 1,203 s each on 16 vCPUs (AMD EPYC, Intel Xeon).", "r²SCAN relaxation of the stack in our DFT code, 10 runs (224 atoms): 123 to 314 s each on 16 vCPUs (AMD EPYC, Intel Xeon)."]}